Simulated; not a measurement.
{"formula": "FeBO3", "space_group": "R-3c", "property": "the optical frequencies, with the atoms that move in each", "method": {"name": "lattice dynamics at Γ, starting from the crystal as relaxed in rVV10", "program": "VASP 6.6.1", "run_in": "rVV10", "as_run": ["VASP calculated the vibrations at Γ from displacements in rVV10, for the relaxed crystal, in its magnetic order and averaged over that order's domains."], "in_general": "The harmonic frequencies at the zone centre of the primitive cell are calculated in the ground state's own method and magnetic order, for a metal or an insulator. They leave out the longitudinal shift, anharmonicity and the rest of the zone, so they can't show that a crystal is stable. Against 15 or more crystals' measurements, r²SCAN's and HSE06's highest frequency was typically 2 or 3% off, more if soft. Our DFT code gives the force constants, or VASP the forces on displaced atoms, from which our own scripts take them. The scripts impose the crystal's symmetry and the acoustic sum rule, and find the modes."}, "notes": ["VASP calculated the vibrations at Γ from displacements in rVV10, for the relaxed crystal, in its magnetic order and averaged over that order's domains."], "structure": {"cell": {"a": 4.671, "c": 14.607}, "sites": [["Fe", "6b", 0, 0, 0], ["B", "6a", 0, 0, 0.25], ["O", "18e", 0.297, 0, 0.25]], "relaxed_in": "rVV10", "starting_structure": "a measured one from the Crystallography Open Database"}, "values": {"lowest_optical_vibration_at_Γ_in_cm⁻¹": 198, "highest_vibration_at_Γ_without_the_longitudinal_shift_in_cm⁻¹": 1122}, "notes_on_the_results": {"notes": ["Optical vibrations at Γ in cm⁻¹, each with the element that has the largest share of its kinetic energy: 198 (47% Fe), 199 (×2, 77% Fe), 240 (×2, 51% Fe), 246 (×2, 86% O), 293 (100% Fe), 306 (×2, 74% O), 345 (81% O), 346 (×2, 99% O), 366 (90% O), 426 (82% O), 589 (×2, 91% O), 605 (×2, 90% O), 649 (78% B), 683 (63% B), 883 (100% O), 889 (100% O), 1108 (×2, 75% B), 1122 (×2, 76% B). In a polar crystal these are the transverse frequencies.", "Each element's frequency in cm⁻¹, if one of its atoms moved in every primitive cell, all in step, with the other atoms held, as a root mean square over sites and directions: Fe 220, B 875 and O 542. The root mean square of all the frequencies at Γ, with the three acoustic ones as zero, is 582 cm⁻¹."]}, "run_times": {"this_calculation": ["VASP, rVV10 forces in one displaced cell for Γ phonons, 15 runs (10 atoms, 400 k-points, spin-polarised): 3.1 to 7.0 min each on 16 vCPUs, summing to 74 min."]}}